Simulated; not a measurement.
{"formula": "Eu2O2(SO4)", "space_group": "C2/c", "property": "optical response and colour of a metal", "method": {"name": "r²SCAN", "program": "dft", "known_error": "In our tests on 21 metals, its reflectance near 633 nm missed the measured one by 4 percentage points in the median, but by 19 to 28 in copper, TiN and AuAl₂, and in an earlier test by 38 in VN."}, "notes": ["The spectrum is that of independent particles, without local fields or spin–orbit coupling. The free electrons' damping isn't calculated, but taken as 0.1 eV. The transitions between bands are smeared by 0.1 eV, and their lifetimes, which would smooth peaks and dips, are left out.", "A reflectance is a flat surface's at normal incidence, and the colour is that of its mirror reflection in daylight. They and ε are means over polarisations. The film is free-standing and has that mean ε, and the sunlight is AM1.5G. The sphere is far smaller than the wavelength, and a value for a range is a mean over photon energy.", "These are the figures of the magnetic order that is given, and can change much with that order. The plasma energy and colour can be far off if the moments are false. r²SCAN misplaces the f levels of Eu, so the transitions from or to them are unreliable.", "The remaining notes are on the crystal's structure and ground state.", "r²SCAN can make the volume of a compound of divalent Eu 5% too small. It also binds trivalent Eu too weakly, by about 0.6 eV for each Eu atom beyond its usual error, in our test against measurement.", "r²SCAN can choose the wrong magnetic order in a metal."], "caution": "Some of these results are doubtful; see the notes after them.", "structure": {"cell": {"a": 13.846, "b": 4.181, "c": 8.109, "beta": 107.41}, "sites": [["Eu", "8f", 0.1682, 0.0098, 0.0835], ["S", "4e", 0, 0.4477, 0.25], ["O", "8f", 0.0008, 0.2378, 0.3984], ["O", "8f", 0.0921, 0.3543, 0.7955], ["O", "8f", 0.2459, 0.4813, 0.6229]], "relaxed_in": "r²SCAN", "starting_structure": "a measured one from the Crystallography Open Database"}, "values": {"unscreened_plasma_energy_of_free_electrons_eV": null, "polarisation_of_plasmon_and_onset": "none, as they are those of the mean ε", "lowest_plasmon_eV": null, "interband_onset_eV": null, "reflectance_percent": {"450 nm": 8, "550 nm": 10, "633 nm": 10, "650 nm": 11}, "permittivity_at_633_nm": {"ε1": 3.5, "ε2": 1.0}, "interband_ε2": {"0.5 eV": 3.6, "0.75 eV": 4.2, "1 eV": 2.2, "1.25 eV": 0.85, "1.5 eV": 0.69, "2 eV": 1.0, "3 eV": 0.27, "5 eV": 0.05}, "colour_CIELAB": {"L*": 37, "a*": -1, "b*": 5, "C*": 5}, "sunlight_absorbed_by_an_opaque_piece_percent": 89, "daylight_through_a_10_nm_film_percent": 89, "width_of_hyperbolic_range_eV": 0.0, "absorption_of_a_small_sphere_in_water_um2_per_um3": {"400 to 700 nm": 4.1, "700 to 1350 nm": 4.0}, "mean_interband_ε2_from_800_to_2500_nm": 2.3}, "ground_state": {"method": "r²SCAN", "program": "dft", "energy_above_hull_meV_per_atom": 0, "magnetic_order": "ferromagnetic", "kind_of_order_is_decided_in_this_method": false}, "notes_on_the_results": {"notes": ["In this method it is a semimetal, whose few free carriers depend on how the Fermi level is smeared. Their plasma energy comes out under 0.1 eV, which is too rough to count as a value, and the plasmon gets none either.", "Up to 8 eV, the mean ε₂ of the transitions between bands has a local peak of 1.0 at 2.0 eV. It is already over 1 at 0.3 eV, the lowest energy that is looked at, so no onset is given. But it falls under 1 higher up. Counting only energies below 5 eV, it stays there longest from 2.11 eV, and that stretch ends at 5.94 eV.", "Between 0.5 and 5 eV, a small sphere of it in water absorbs with its most prominent peak at 0.99 eV, where its cross-section for each volume is 8.9 μm² per μm³ and ε is −0.68 + 3.6i for the polarisation that absorbs most. The sphere's plasmon needs ε₁ near −3.5 and a small ε₂.", "From 0.90 eV to 1.04 eV, ε₁ is negative for one polarisation and positive for another. But to count as hyperbolic it has to be larger in size than ε₂ in both, and no such range is 0.05 eV wide. Within that stretch it comes nearest at 0.96 eV, where ε is −0.92 + 4.6i along b and 3.7 + 1.2i perpendicular to the bc plane.", "The remaining notes are on the crystal's structure and ground state.", "Its Eu has a moment of about 6 μB, which marks it as trivalent, or nearly so. The real trivalent ion has no moment in its ground state, since its orbital moment, which is left out here, cancels its spin. r²SCAN also puts its one empty majority-spin 4f level at or just above the Fermi level, which closes any real gap or makes it far too narrow.", "The magnetic order is undecided, since the lowest states are too close to rank with confidence.", "r²SCAN puts europium's filled 4f states too high, which often closes a gap, and then makes its magnetic order unreliable. In that functional the crystal's electrons nearly fill whole bands, so the real one may well be a semiconductor."]}, "run_times": {"this_property": ["r²SCAN single point with independent-particle optics (18 atoms, 432 k-points, 120 empty bands, spin-polarised): 27 min on 16 vCPUs (AMD EPYC)."]}}